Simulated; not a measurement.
{"series": "Ni through sheets with one chalcogen vacancy in the upper face", "what_changes": "the sheet", "about": "These values are gathered from the members' own records, and the series may have further members that aren't given here. A pair of members is compared in the methods that have both. The methods disagree on it if two put it in opposite orders, each by more than any stated margin, and it's otherwise too close to tell if one is within that margin. Signs are counted likewise. A percentage is null where the mean size is within the margin. Agreement between methods doesn't show that they're right.", "quantities": [{"quantity": "the barrier for one neutral atom to pass through, from where it lands on the upper face (0 where it falls into the opening; a low one can hide a deep trap, as it leaves out the energy to get away), in eV"}, {"quantity": "the atom's binding energy in the deepest minimum that was found at the opening with the sheet's atoms in their places, from the free atom (positive where it binds), in eV", "methods_and_checks": ["Plane-wave PAW DFT in our DFT code, on a neutral, free-standing sheet. r²SCAN+rVV10 (in TaS₂ and NbS₂, rev-vdW-DF2) relaxed the minima and paths, which the learned potential PET-MAD-S 1.6 proposed, and the other functionals are single points at its structures. The barriers are unchecked, as we found no measured one for a metal's passage through a known opening. Against related measurements, mostly on supported sheets or bulk crystals, r²SCAN+rVV10 missed two of our marks. Taking a top under the free atom's energy plus 0.3 eV as passable, it gave 4 of 5 reported outcomes (3 of them inferred with DFT's help), but not the only one that was blocked, Au at bilayer silica. For K on graphene it gave a binding 46% (0.46 eV) stronger, and a height just over 7% lower, than those on graphite, against marks of 25% and 7%. It met our marks on 6 bond lengths in graphene's holes (1.2% off on average; 4 are EXAFS fits of N-doped carbon powders) and on adatoms' sites and magnetism (5 of 6 right, but not Co's site). The search can miss a lower path or minimum. A second one, with other random starts and twice the effort, moved 5 of 58 random cases' barriers by over 0.1 eV: one down by 0.4 eV (53%), and four up by 8 to 14%. Another learned potential led DFT to a barrier over 0.1 eV lower in 2 of 27 (by 4 to 5%), and to such a deeper minimum in 1 of 28 (by 7% of its binding). Cells about twice as large moved 10 barriers by 0.05 eV on average (1.5% of their mean, but 45% of the smallest), and their binding energies by up to 7%, though the cases that depend most on the k-mesh weren't among them. In 4 cases VASP, on the same structures, differed by up to 0.02 eV in the barrier (at most 8%) and up to 0.13 eV in the binding energy (29% of that one)."], "members": [{"member": "monolayer 1H-MoSe₂", "r²SCAN+rVV10": 4.27, "HSE06+rVV10": 3.62, "rev-vdW-DF2": 4.47, "RPBE": 3.63}, {"member": "monolayer 1H-MoS₂", "r²SCAN+rVV10": 4.19, "HSE06+rVV10": 3.56, "rev-vdW-DF2": 4.4, "RPBE": 3.56}, {"member": "monolayer 1H-MoTe₂", "r²SCAN+rVV10": 4.42, "HSE06+rVV10": 3.77, "rev-vdW-DF2": 4.65, "RPBE": 3.83}, {"member": "monolayer 1H-NbS₂", "rev-vdW-DF2": 4.61, "r²SCAN+rVV10": 4.48, "RPBE": 3.81}, {"member": "monolayer 1H-TaS₂", "rev-vdW-DF2": 4.44, "r²SCAN+rVV10": 4.36, "RPBE": 3.6}, {"member": "monolayer 1H-WSe₂", "note": "The path crosses the sheet about 3.7 Å from the defect's middle, and so beside the opening.", "r²SCAN+rVV10": 4.34, "HSE06+rVV10": 3.6, "rev-vdW-DF2": 4.52, "RPBE": 3.68}, {"member": "monolayer 1H-WS₂", "r²SCAN+rVV10": 4.25, "HSE06+rVV10": 3.53, "rev-vdW-DF2": 4.43, "RPBE": 3.58}, {"member": "monolayer 1T-HfSe₂", "r²SCAN+rVV10": 4.63, "HSE06+rVV10": 3.69, "rev-vdW-DF2": 4.71, "RPBE": 3.95}, {"member": "monolayer 1T-HfS₂", "r²SCAN+rVV10": 4.61, "HSE06+rVV10": 3.75, "rev-vdW-DF2": 4.72, "RPBE": 3.96}, {"member": "monolayer 1T-PtSe₂", "r²SCAN+rVV10": 4.67, "HSE06+rVV10": 4.01, "rev-vdW-DF2": 4.67, "RPBE": 3.82}, {"member": "monolayer 1T-PtS₂", "r²SCAN+rVV10": 4.56, "HSE06+rVV10": 3.9, "rev-vdW-DF2": 4.56, "RPBE": 3.69}, {"member": "monolayer 1T-SnS₂", "r²SCAN+rVV10": 5.25, "HSE06+rVV10": 4.28, "rev-vdW-DF2": 5.23, "RPBE": 4.42}, {"member": "monolayer 1T-TiS₂", "r²SCAN+rVV10": 4.67, "HSE06+rVV10": 3.5, "rev-vdW-DF2": 4.84, "RPBE": 4.04}, {"member": "monolayer 1T-ZrS₂", "r²SCAN+rVV10": 4.78, "HSE06+rVV10": 3.85, "rev-vdW-DF2": 4.91, "RPBE": 4.15}, {"member": "monolayer GaS", "r²SCAN+rVV10": 5.39, "HSE06+rVV10": 4.47, "rev-vdW-DF2": 5.34, "RPBE": 4.63}, {"member": "monolayer GaSe", "r²SCAN+rVV10": 5.43, "HSE06+rVV10": 4.51, "rev-vdW-DF2": 5.39, "RPBE": 4.69}, {"member": "monolayer InSe", "r²SCAN+rVV10": 4.98, "HSE06+rVV10": 4.1, "rev-vdW-DF2": 4.99, "RPBE": 4.31}], "agreement": {"margin": 0.1, "all methods": {"on_each_member's_sign": {"agree": 17, "disagree": 0}, "on_each_pair's_order": {"agree": 88, "disagree": 12, "too_close_to_tell": 36}}, "rev-vdW-DF2 against r²SCAN+rVV10": {"on_each_member's_sign": {"agree": 17, "disagree": 0}, "on_each_pair's_order": {"agree": 103, "disagree": 0, "too_close_to_tell": 33}, "mean_difference": 0.0941, "mean_absolute_difference_as_percent_of_the_mean_size": 2.3, "mean_absolute_difference_in_changes_between_members_as_percent_of_their_mean_size": 25.3}, "RPBE against r²SCAN+rVV10": {"on_each_member's_sign": {"agree": 17, "disagree": 0}, "on_each_pair's_order": {"agree": 108, "disagree": 1, "too_close_to_tell": 27}, "mean_difference": -0.702, "mean_absolute_difference_as_percent_of_the_mean_size": 15.0, "mean_absolute_difference_in_changes_between_members_as_percent_of_their_mean_size": 21.5}, "HSE06+rVV10 against r²SCAN+rVV10": {"on_each_member's_sign": {"agree": 15, "disagree": 0}, "on_each_pair's_order": {"agree": 74, "disagree": 4, "too_close_to_tell": 27}, "mean_difference": -0.82, "mean_absolute_difference_as_percent_of_the_mean_size": 17.5, "mean_absolute_difference_in_changes_between_members_as_percent_of_their_mean_size": 39.2}}}]}